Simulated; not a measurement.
{"formula": "Co3CrN4", "space_group": "I-42m", "property": "optical response and colour of a metal", "method": {"name": "r²SCAN", "program": "dft", "known_error": "In our tests on 21 metals, its reflectance near 633 nm missed the measured one by 4 percentage points in the median, but by 19 to 28 in copper, TiN and AuAl₂, and in an earlier test by 38 in VN."}, "notes": ["The spectrum is that of independent particles, without local fields or spin–orbit coupling. The free electrons' damping isn't calculated, but taken as 0.1 eV. The transitions between bands are smeared by 0.1 eV, and their lifetimes, which would smooth peaks and dips, are left out.", "A reflectance is a flat surface's at normal incidence, and the colour is that of its mirror reflection in daylight. They and ε are means over polarisations. The film is free-standing and has that mean ε, and the sunlight is AM1.5G. The sphere is far smaller than the wavelength, and a value for a range is a mean over photon energy.", "These are the figures of the magnetic order that is given, and can change much with that order. The plasma energy and colour can be far off if the moments are false.", "The lowest plasmon is taken as the first energy at which ε₁ rises through zero with an ε₂ under 2, or under 5 if that zero is sharp. The strongest peak of energy loss can lie far higher. Over 8 eV ε₁ often grazes zero, so the plasmon can be many eV wide, and another zero could have counted. Its energy hasn't been tested against measurement.", "The remaining notes are on the crystal's structure and ground state.", "r²SCAN can give a metal moments that are too large, or that the real one lacks, and can choose the wrong order.", "r²SCAN puts the magnetic metals Cr, Fe and Co too low in energy beside many of their compounds, so this crystal's energy above the hull may be too high."], "caution": "The crystal's structure or ground state is in some doubt; see the notes after the results.", "values": {"unscreened_plasma_energy_of_free_electrons_eV": 1.92, "least_unscreened_plasma_energy_over_polarisations_eV": 1.74, "polarisation_of_plasmon_and_onset": "across c", "lowest_plasmon_eV": 10.23, "interband_onset_eV": null, "reflectance_percent": {"450 nm": 55, "550 nm": 56, "633 nm": 54, "650 nm": 54}, "permittivity_at_633_nm": {"ε1": -0.18, "ε2": 20}, "interband_ε2": {"0.5 eV": 88, "0.75 eV": 63, "1 eV": 42, "1.25 eV": 32, "1.5 eV": 25, "2 eV": 20, "3 eV": 11, "5 eV": 5.7}, "plasmonic_quality_−ε1/ε2_at_633_nm": 0.01, "colour_CIELAB": {"L*": 79, "a*": -2, "b*": 1, "C*": 2}, "sunlight_absorbed_by_an_opaque_piece_percent": 41, "daylight_through_a_10_nm_film_percent": 23, "width_of_hyperbolic_range_eV": 0.0, "absorption_of_a_small_sphere_in_water_um2_per_um3": {"400 to 700 nm": 17, "700 to 1350 nm": 4.9}, "mean_interband_ε2_from_800_to_2500_nm": 48}, "structure": {"cell": {"a": 4.291, "c": 8.685}, "sites": [["Co", "2a", 0, 0, 0], ["Co", "4d", 0, 0.5, 0.25], ["Cr", "2b", 0, 0, 0.5], ["N", "8i", 0.2408, 0.2408, 0.3786]], "relaxed_in": "r²SCAN", "starting_structure": "a calculated one from the Alexandria database"}, "ground_state": {"method": "r²SCAN", "program": "dft", "energy_above_hull_meV_per_atom": 123, "magnetic_order": "ferrimagnetic", "kind_of_order_is_decided_in_this_method": false}, "notes_on_the_results": {"notes": ["The free electrons' plasma energy is 1.92 eV (2.0 across c and 1.7 along c). The plasmon is given for light polarised across c, where the crystal conducts best. That polarisation's ε₁ first rises through zero at 0.14 eV, but with an ε₂ of 135 that is too damped to count as a plasmon. The lowest zero that is sharp, or has little loss, is the plasmon at 10.23 eV.", "Up to 8 eV, the mean ε₂ of the transitions between bands has a local peak of 90 at 0.6 eV. For light polarised across c, the ε₂ of the transitions between bands is already over 1 at 0.3 eV, the lowest energy that is looked at, so no onset is given. A clear window, in which it stays under 1 just above the plasmon, is looked for only where the plasmon lies under 5 eV.", "At 633 nm, by axis, ε is −0.87 + 18i across c and 1.2 + 22i along c.", "The absorption of a small sphere of it in water has no strong, clear peak between 0.5 and 5 eV, but rises to 66 μm² per μm³ by 5 eV. The sphere's plasmon needs ε₁ near −3.5 and a small ε₂.", "From 0.69 eV to 2.26 eV, ε₁ is negative for one polarisation and positive for another, and that is the widest of several such stretches. But to count as hyperbolic it has to be larger in size than ε₂ in both, and no such range is 0.05 eV wide. Within that stretch it comes nearest at 1.23 eV, where ε is −12 + 33i across c and 13 + 34i along c.", "The remaining notes are on the crystal's structure and ground state.", "The magnetic order is undecided, since the lowest states are too close to rank with confidence."]}, "run_times": {"this_property": ["r²SCAN single point with independent-particle optics (8 atoms, 1,024 k-points, 92 bands, k·p interpolation between the k-points, spin-polarised): 2.5 min on 4 vCPUs (AMD EPYC)."]}}